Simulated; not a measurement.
{"formula": "MoP2O7", "space_group": "C2", "property": "magnetic ground state among collinear orders", "method": {"name": "r²SCAN+U (U = 2.7 eV on Mo)", "program": "dft", "known_error": "On oxides and halides with a U in our tests, it told rightly whether a magnet has a net moment or is an antiferromagnet in 158 of 184, missed measured ordered moments by 0.3 μB on average, and gave an order to 10 of 11 that really have none. Its competing phases and elements may have used any of our builds. Put on one zero, their energies agreed within 0.13 meV per atom in nine of ten, but about one magnetic run in fifty ended in another state."}, "notes": ["The moments are spins alone, and a site's is that within a sphere whose radius is about 0.4 of its atom's shortest bond. That holds only a third to three quarters of a 4d or 5d ion's spin.", "The gap in r²SCAN+U may be too narrow, but a U on Mo or W can also open a gap in a crystal that is really a metal."], "caution": "Some of these results are doubtful; see the notes after them.", "structure": {"cell": {"a": 6.612, "b": 8.116, "c": 4.6, "beta": 101.83}, "sites": [["Mo", "2a", 0, 0, 0], ["P", "4c", 0.1996, 0.3441, 0.416], ["O", "2b", 0, 0.4267, 0.5], ["O", "4c", 0.1398, 0.1775, 0.2783], ["O", "4c", 0.1414, 0.8256, 0.2976], ["O", "4c", 0.2407, 0.9642, 0.8078]], "relaxed_in": "r²SCAN+U (U = 2.7 eV on Mo)", "starting_structure": "a calculated one from the Materials Project"}, "values": {"magnetic_order": "antiferromagnetic", "kind_of_order_is_decided_in_this_method": true, "net_moment_μB_per_formula_unit": 0.0, "site_moments_μB": {"Mo": [1.13, -1.13]}, "list_of_orders": [{"order": "the ground state's order (spins opposed in all of the Mo–Mo pairs at 4.60 Å and none at 5.23 Å)", "energy_meV_per_magnetic_atom": -2.8}, {"order": "spins opposed in all of the Mo–Mo pairs at 4.60 Å and half at 5.23 Å", "energy_meV_per_magnetic_atom": -2.4}, {"order": "spins opposed in all of the Mo–Mo pairs at 4.60 Å and all at 5.23 Å", "energy_meV_per_magnetic_atom": -2.2}, {"order": "parallel spins", "energy_meV_per_magnetic_atom": 0}]}, "ground_state": {"method": "r²SCAN+U", "program": "dft", "energy_above_hull_meV_per_atom": 20}, "notes_on_the_results": {"notes": ["By their coarse meshes of k-points, the list's energies can be several meV off.", "The crystal lies 20 meV per atom above another structure of this formula, one from the Materials Project in space group P2_1.", "Spins are opposed in all of the Mo–Mo pairs at 4.60 Å and in none at 5.23 Å. The spins form alternating (001) layers, 4.5 Å apart.", "This is the lowest state found from seven collinear starts. The list's distances and energies, per Mo, are from rougher runs with fewer k-points, on the structure relaxed from parallel spins. With the full k-points, and relaxed only where that promised a gain, this state lies 2.8 meV per Mo below parallel spins. Relaxing this order promised next to no gain, so its structure is the one to which the parallel start relaxed. The list leaves out further states, from +1.1 up.", "The electrons with a U may settle in several states, and this is the lowest that a search found in this cell."]}}